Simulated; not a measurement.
{"formula": "Ni2ZrSn", "space_group": "Fm-3m", "property": "sound speeds, the Debye temperature, and rough estimates of the thermal conductivity", "method": {"name": "Christoffel's equation for sound, starting from the crystal as relaxed in BEEF-vdW", "program": "VASP 6.6.1", "run_in": "BEEF-vdW", "by_quantity": ["Debye temperature, longitudinal speed of sound, transverse speed of sound: BEEF-vdW, from the elastic constants"], "in_general": "The elastic constants, from strained cells in the ground state's own method, give the speeds and the Debye temperature. Cahill's model gives the conductivity of a glass, and Slack's formula a rough one for the crystal, with no scattering calculated and the anharmonicity guessed from Poisson's ratio. In our test on 51 measured crystals, with r²SCAN's elastic constants, Slack's was typically off by a factor of 2.6, either way. The ground state's own program gives the stresses. Our own scripts fit the elastic constants to them, and apply the published formulas."}, "values": {"longitudinal_sound_speed_of_a_polycrystal_in_km/s": 4.92, "shear_sound_speed_of_a_polycrystal_in_km/s": 2.36, "Debye_mean_of_the_sound_speeds_in_km/s": 2.61, "highest_sound_speed_in_any_direction_in_km/s": 5.28, "lowest_sound_speed_in_any_direction_in_km/s": 1.75, "acoustic_impedance_of_a_polycrystal_in_MRayl": 42.0, "Debye_temperature_from_the_elastic_constants_in_K": 309, "least_lattice_thermal_conductivity_at_300_K_by_Cahill's_model_in_W/(m_K)": 0.77, "lattice_thermal_conductivity_at_300_K_by_Slack's_formula_in_W/(m_K)": null}, "structure": {"cell": {"a": 6.338}, "sites": [["Ni", "8c", 0.25, 0.25, 0.25], ["Zr", "4a", 0, 0, 0], ["Sn", "4b", 0.5, 0.5, 0.5]], "relaxed_in": "BEEF-vdW", "starting_structure": "a measured one from the Crystallography Open Database"}, "notes_on_the_results": {"notes": ["Sound, from the elastic constants by VASP's BEEF-vdW: in a polycrystal 4.92 km/s lengthwise and 2.36 in shear, from a bulk modulus of 143 GPa, a shear modulus of 47.5 GPa and a density of 8.54 g/cm³. Its acoustic impedance is 42.0 MRayl.", "The three waves' speeds in km/s are 4.57, 2.88 and 2.88 along a. Over all directions they range from 1.75 to 5.28.", "Debye temperature: 309 K, from a mean speed of 2.61 km/s, which is over the single crystal's directions and weights the slowest waves most.", "Cahill's model gives 0.77 W/(m K) at 300 K for the conductivity that its lattice would have as a glass, which is roughly the least that it could have.", "In BEEF-vdW it is a metal, whose electrons carry and scatter heat, so Slack's estimate is left out."]}, "run_times": {"this_calculation": ["The learned potential PET-OMat, finite-difference Hessian to precondition DFT's relaxation, 2 runs (4 atoms): 9 to 10 s each on 4 vCPUs (Intel Xeon).", "VASP, BEEF-vdW relaxation in a fixed cell for the elastic constants, 2 runs (4 atoms, 17×17×17 k-mesh, 3 steps): 8.0 to 12 min each on 16 vCPUs.", "Together these used 5.3 vCPU-hours."]}}